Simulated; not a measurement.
{"formula": "La2IrSn4", "space_group": "Amm2", "property": "Mössbauer parameters", "of": {"nucleus": "193Ir"}, "method": {"name": "r²SCAN", "program": "dft", "known_error": "These runs use's own PAW data, which differ from the ground state's."}, "notes": ["Spin–orbit coupling is left out, which can move the gradients at and beside Ir and Sn. In our tests it moved some heavy elements' by next to nothing, and Bi's in Bi₂Se₃ by over half."], "values": {"sites": {"Ir": {"isomer_shift_mm_per_s": -0.4, "quadrupole_splitting_mm_per_s": -0.7, "Vzz_1e21_V_per_m2": -4.32, "asymmetry": 0.52, "Vzz_axis": "along a"}}}, "structure": {"cell": {"a": 4.593, "b": 4.624, "c": 17.909}, "sites": [["La", "2a", 0, 0, 0], ["La", "2b", 0.5, 0, 0.2148], ["Ir", "2a", 0, 0, 0.7945], ["Sn", "2a", 0, 0, 0.367], ["Sn", "2a", 0, 0, 0.6506], ["Sn", "2b", 0.5, 0, 0.5475], ["Sn", "2b", 0.5, 0, 0.8664]], "relaxed_in": "r²SCAN", "starting_structure": "a calculated one from the Materials Project"}, "ground_state": {"method": "r²SCAN", "program": "dft", "energy_above_hull_meV_per_atom": 50, "magnetic_order": "none"}, "notes_on_the_results": {"notes": ["The parameters are for atoms at rest. Velocities are for the γ ray of 73 keV. The splitting has the sign of eQVzz, for the ground level's tabulated quadrupole moment Q of +751 mb (Stone, IAEA, INDC(NDS)-0833, 2021).", "By Löwdin's projections in the DFT code, Ir's d orbitals hold 8.21 electrons, and dxy + dx²−y² − (dxz + dyz)/2 − dz² is +0.01, with z along the axis of Vzz. These counts move charge from anions to cations, so they compare only between sites with like neighbours, and to about 0.03 electron. A positive imbalance makes Vzz more positive, but uneven p orbitals, which aren't counted, often outweigh it.", "The isomer shift is against Ir metal, from the density at the nucleus by a straight line that is fitted to the measured shifts of 7 sites. So few sites make the known error itself unsure, and five of them are complex ions, which we calculated in salts of our own choice.", "The remaining notes are on the crystal's structure and ground state.", "The crystal lies 50 meV per atom above another structure of this formula, one built by analogy in space group Pnma."]}, "run_times": {"this_property": ["r²SCAN single point with electric field gradients (7 atoms, 2,160 k-points): 4.1 min on 4 vCPUs (Intel Xeon).", "r²SCAN single point with electric field gradients on a coarser k-mesh as a check (7 atoms, 1,008 k-points): 1.9 min on 4 vCPUs (Intel Xeon).", "r²SCAN single point (7 atoms, 448 k-points): 46 s on 4 vCPUs (AMD EPYC).", "Together these used 27 vCPU-minutes."]}}